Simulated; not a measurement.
{"formula": "Cs2ZrO3", "space_group": "Cmcm", "property": "lattice thermal conductivity", "of": {"temperature_K": 600}, "method": {"name": "the phonons' Boltzmann equation with three-phonon, four-phonon and isotope scattering, and wave-like tunnelling between branches, on forces from r²SCAN", "program": "The DFT code, phono3py 4.13 and FourPhonon 1.3, with our own scripts for the force constants", "known_error": "In our tests near 300 K, some in PBEsol, crystals that were too anharmonic for this method or had imaginary modes came out at 0.3 to 4 times the measured value."}, "notes": ["The crystal is taken as perfectly ordered, and any mixing of its elements on one kind of site, as in a solid solution, would usually lower the conductivity, and greatly if their masses differ widely.", "An element's sites are numbered in the order in which the structure lists them.", "Wavevectors q are in the reciprocal axes of the conventional cell.", "The remaining notes are on the crystal's structure and ground state.", "The gap in r²SCAN is typically 20 to 30% too narrow, by our tests."], "caution": "Some of these results are doubtful; see the notes after them.", "values": {"conductivity_W_per_m_K": null}, "structure": {"cell": {"a": 11.35, "b": 7.73, "c": 5.954}, "sites": [["Cs", "8g", 0.1632, 0.1459, 0.25], ["Zr", "4c", 0, 0.5833, 0.25], ["O", "4c", 0, 0.8313, 0.25], ["O", "8e", 0.3824, 0, 0]], "relaxed_in": "r²SCAN", "starting_structure": "a calculated one from the Materials Project"}, "ground_state": {"method": "r²SCAN", "program": "dft", "energy_above_hull_meV_per_atom": 0, "magnetic_order": "none"}, "notes_on_the_results": {"notes": ["The conductivity isn't settled, since at 600 K the calculated widths of its phonons are on average 12.4% of their frequencies, and we trust this perturbation theory only up to 8%. Without four-phonon scattering, whose calculated rates are unsure once they are so high, the mean width would be 6.1%. The fitted force constants give no imaginary phonon.", "The solution itself came to 0.95 W/(m K), as a mean over directions. That and the figures below may be far off, and count as no values. In our tests, crystals that were too anharmonic mostly came out at 0.4 to 0.9 times their measured conductivities, but CuI at 4 times. The force constants were fitted to the forces in 118 randomly displaced supercells, with Born charges found by perturbation theory with r²SCAN.", "By direction, the solution came to 0.47 W/(m K) along a, 0.64 along b and 1.74 along c.", "The heat capacity is 1.82 MJ/(m³ K). In displacements as large as classical thermal motion's, the cubic forces are 26% of the harmonic ones. The strongest bonds set that figure, which says little of a loosely held atom. Over all the modes, most of which carry little heat, the phonons' widths are on average 12.4% of their frequencies, and would be 6.1% without four-phonon scattering. Four-phonon collisions make 35% of the scattering of those that carry the heat.", "Half of the heat is carried by phonons below 239 cm⁻¹, and nine tenths below 473, in a spectrum that reaches 724 and whose widest gap runs from 636 to 679. Half is carried by free paths of over 1.5 nm, in modes that hold 4.3% of the heat capacity. Half is carried by phonons that are faster than 2.9 km/s, and half by those that live longer than 0.43 ps. These medians follow whichever modes still carry the heat, so more scattering can raise them. Those figures are of the mean over directions. In the worst one, half of the heat is carried by modes that hold 0.38% of the heat capacity, and the carriers' velocities have a median component that way of 1.4 km/s, and their lifetimes a median of 1.6 ps. In the best, those are 3.0%, 3.9 km/s and 0.33 ps.", "By frequency, in steps of 100 cm⁻¹ from zero, the shares of the heat are 36, 8, 23, 11, 16 and 5%, with 2% above 600. By branch, counted from the lowest at each wavevector, the first 6 carry 8, 9, 9, 1, 1 and 1%, and the other 30 together 70%.", "These are the 8 modes with the largest shares of the heat on this mesh of 770 wavevectors, each with its number of equivalent wavevectors, its frequency, speed and lifetime, and their joint share: branch 3 at q = (0, 0, 1/11), ×2, 24 cm⁻¹, 4.2 km/s, 13 ps, 2.2%; branch 28 at q = (1/5, 1/7, 1/11), ×8, 401 cm⁻¹, 13 km/s, 0.28 ps, 1.2%; branch 29 at q = (0, 1/7, 1/11), ×4, 431 cm⁻¹, 21 km/s, 0.19 ps, 1.0%; branch 3 at q = (1/5, 0, 0), ×2, 23 cm⁻¹, 3.8 km/s, 5.9 ps, 1.0%; branch 2 at q = (1/5, 0, 1/11), ×4, 20 cm⁻¹, 2.4 km/s, 8.0 ps, 0.9%; branch 2 at q = (1/5, 1/7, 1/11), ×8, 23 cm⁻¹, 2.2 km/s, 5.2 ps, 0.9%; branch 3 at q = (0, 1/7, 0), ×2, 22 cm⁻¹, 3.5 km/s, 5.3 ps, 0.8%; branch 1 at q = (1/5, 0, 1/11), ×4, 15 cm⁻¹, 2.0 km/s, 9.4 ps, 0.8%. The modes nearest Γ also stand for the longer waves that the mesh misses, so their shares, and those of the lowest frequencies, depend on the mesh. The four-phonon rates are sampled at random, so the lifetime and share of a mode that is scattered mostly that way can be far off.", "It would be 49% higher without four-phonon scattering, the same with one isotope of each element, and the same by relaxation times, which treat every collision as resisting the flow. Tunnelling between modes gives 30% of it, or 0.29 W/(m K), which is left out of the shares of the heat above. Our own correction for the longest sound waves, which phono3py's mesh samples poorly, gives 4% of the conductivity. In grains of 100 nm, whose walls scatter every phonon, it is 0.92 W/(m K), or 97% as much. That includes 0.29 W/(m K) of tunnelling, which was calculated again with the walls' scattering added to the modes' widths. Of the heat in those grains, tunnelling aside, half is carried below 246 cm⁻¹ and nine tenths below 481, and the lowest three branches carry 23%. With tunnelling, the conductivity within such a grain is 0.45 W/(m K) along a, 0.62 along b and 1.68 along c. Tunnelling isn't calculated again for the mean values without four-phonon scattering and with one isotope of each element, but is held at 0.29 W/(m K).", "By the fitted force constants, the lowest optical mode at Γ is 43 cm⁻¹, moving the atoms mostly along c, with 39% of its kinetic energy on O (31% on O1), 31% on Zr and 30% on Cs; and the lowest mode of the waves that double the cell, at q = (0, 0, 1/2), is 25 cm⁻¹, with 89% of its kinetic energy on Cs. Under 40 cm⁻¹ the fit can be off by tens of cm⁻¹, and can hide a weak instability. A mode can be low because its atoms are heavy, so these shares needn't show which atom is held most loosely.", "At 600 K its phonons are strongly damped. Heat then also shifts their frequencies, which is left out, and can change the value by a third or more.", "A separate calculation of its harmonic spectrum, by frozen waves, found no imaginary mode at its own wavevectors."]}, "run_times": {"this_property": ["Drawing of randomly displaced supercells: 1 s on 4 vCPUs (AMD EPYC).", "r²SCAN single point, 52 runs: from 8 s (60 atoms, 4 k-points) to 16 s (60 atoms, 2×2×2 k-mesh) on 16 vCPUs (AMD EPYC), summing to 8.8 min.", "r²SCAN single point, 70 runs: from 11 s (36 atoms, 4 k-points) to 24 s (48 atoms, 4 k-points) on 4 vCPUs (AMD EPYC), summing to 22 min.", "r²SCAN DFPT permittivity and Born charges with their ground state (12 atoms, 36 k-points, further k-points of its own for the field's response): 10 s on 16 vCPUs (AMD EPYC).", "phono3py and FourPhonon, phonon Boltzmann transport with three-phonon scattering and randomly sampled four-phonon processes, after a fit of force constants to given forces (12 atoms, 770 three-phonon q-points): 3.8 min on 16 vCPUs (AMD EPYC).", "Together these used 4.9 vCPU-hours."]}}